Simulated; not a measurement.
{"formula": "C32H37BrO5", "space_group": "P1", "property": "relaxed structure and formation energy", "method": {"name": "r²SCAN+rVV10", "program": "dft", "known_error": "On molecular and organic crystals with hydrogen in our tests, none with a Hubbard U, it put 14 formation energies 0.1 eV per atom below their measured enthalpies, and made volumes 5% too small, on average. Its competing phases and elements may have used any of our builds. Put on one zero, their energies agreed within 0.13 meV per atom in nine of ten, but about one magnetic run in fifty ended in another state."}, "notes": ["The hull is built from a list of measured and predicted phases of these elements, in the same method. Most of those were relaxed by a learned potential and then loosely by DFT, which in a few left the potential's cell as it was.", "The formation energy leaves out zero-point energy, which matters with so much hydrogen.", "The cohesive energy is relative to free atoms, and not to free molecules.", "An organic compound can lie far above the hull and still keep, since its bonds change only over high barriers.", "The groups are judged by their atoms' distances, and leave out bonds to metals.", "A label such as C1 counts that element's sites, in the structure's order.", "The formation energy is relative to graphite, H₂ molecules, O₂ molecules and solid Br₂.", "Our list of phases has no other structure of this formula, so none was compared.", "In a crystal of molecules, the gap in r²SCAN+rVV10 was typically 35 to 45% narrower than by G₀W₀ in our tests."], "structure": {"cell": {"a": 5.858, "b": 9.603, "c": 12.104, "alpha": 90.29, "beta": 92.13, "gamma": 99.67}, "sites": [["C", "1a", 0, 0, 0], ["C", "1a", -0.0035, 0.4395, 0.2898], ["C", "1a", 0.0624, 0.3604, 0.3773], ["C", "1a", 0.0905, 0.3736, 0.8176], ["C", "1a", 0.1274, 0.4523, 0.1961], ["C", "1a", 0.2365, 0.9736, 0.0363], ["C", "1a", 0.2577, 0.296, 0.3748], ["C", "1a", 0.3229, 0.3875, 0.1909], ["C", "1a", 0.3276, 0.4614, 0.8041], ["C", "1a", 0.3532, 0.9086, 0.9456], ["C", "1a", 0.3693, 0.7715, 0.9424], ["C", "1a", 0.3879, 0.3105, 0.281], ["C", "1a", 0.439, 0.4169, 0.7004], ["C", "1a", 0.4456, 1.002, 0.8548], ["C", "1a", 0.4657, 0.3955, 0.0916], ["C", "1a", 0.4798, 0.7021, 0.8526], ["C", "1a", 0.4957, 0.4616, 0.9037], ["C", "1a", 0.5672, 0.67, 0.4523], ["C", "1a", 0.5721, 0.9449, 0.7695], ["C", "1a", 0.5939, 0.8065, 0.7704], ["C", "1a", 0.6223, 0.8122, 0.5096], ["C", "1a", 0.6473, 0.6063, 0.8999], ["C", "1a", 0.6706, 0.8514, 0.2969], ["C", "1a", 0.6922, 0.044, 0.6867], ["C", "1a", 0.7238, 0.7651, 0.1977], ["C", "1a", 0.7381, 0.7859, 0.4041], ["C", "1a", 0.7821, 0.0063, 0.2887], ["C", "1a", 0.8033, 0.8265, 0.603], ["C", "1a", 0.8868, 0.9794, 0.6382], ["C", "1a", 0.9257, 0.1219, 0.0124], ["C", "1a", 0.9917, 0.7822, 0.4343], ["C", "1a", 0.9982, 0.7558, 0.5593], ["H", "1a", -0.0189, 0.3863, 0.7446], ["H", "1a", 0.028, 0.982, 0.7005], ["H", "1a", 0.0364, 0.2129, 0.05], ["H", "1a", 0.0605, 0.7017, 0.3879], ["H", "1a", 0.0094, 0.4067, 0.8906], ["H", "1a", 0.0962, 0.8845, 0.4157], ["H", "1a", 0.073, 0.5095, 0.1258], ["H", "1a", 0.1062, 0.2625, 0.826], ["H", "1a", 0.1644, 0.7967, 0.601], ["H", "1a", 0.2227, 0.9011, 0.1065], ["H", "1a", 0.2957, 0.7005, 1.0064], ["H", "1a", 0.3064, 0.2356, 0.4445], ["H", "1a", 0.3431, 0.0733, 0.0639], ["H", "1a", 0.3339, 0.4379, 0.628], ["H", "1a", 0.3996, 0.6449, 0.4095], ["H", "1a", 0.4475, 0.3043, 0.704], ["H", "1a", 0.4818, 0.8468, 0.2969], ["H", "1a", 0.4903, 0.8789, 0.5097], ["H", "1a", 0.5401, 0.2607, 0.2758], ["H", "1a", 0.5689, 0.0679, 0.6218], ["H", "1a", 0.591, 0.3738, 0.901], ["H", "1a", 0.6128, 0.4772, 0.6924], ["H", "1a", 0.6263, 0.5806, 0.4914], ["H", "1a", 0.6313, 0.6564, 0.2013], ["H", "1a", 0.6733, 0.8118, 0.1205], ["H", "1a", 0.7213, 0.6417, 0.9813], ["H", "1a", 0.7132, 0.0553, 0.2164], ["H", "1a", 0.7514, 0.0654, 0.3627], ["H", "1a", 0.7596, 0.1448, 0.7279], ["H", "1a", 0.7891, 0.6039, 0.8445], ["H", "1a", 0.7533, 0.1374, 0.9863], ["H", "1a", 0.843, 0.4879, 0.2937], ["H", "1a", 0.9096, 0.7617, 0.196], ["H", "1a", 0.8861, 0.9104, 0.9613], ["H", "1a", 0.9576, 0.0386, 0.5668], ["H", "1a", 0.9694, 0.018, 0.2797], ["H", "1a", 0.9614, 0.6431, 0.5767], ["O", "1a", 0.2959, 0.6077, 0.7942], ["O", "1a", 0.3662, 0.4506, 0.0044], ["O", "1a", 0.4199, 0.1271, 0.8539], ["O", "1a", 0.6516, 0.3559, 0.0899], ["O", "1a", 0.7136, 0.7452, 0.6984], ["Br", "1a", 0.8758, 0.336, 0.5031]], "relaxed_in": "r²SCAN+rVV10", "before_relaxation": {"source": "a measured one from the Crystallography Open Database", "space_group": "P1", "cell": {"a": 5.99, "b": 9.71, "c": 12.246, "alpha": 90.31, "beta": 91.54, "gamma": 99.15}, "sites": [["C", "1a", 0, 0, 0], ["C", "1a", 0.0005, 0.4361, 0.2881], ["C", "1a", 0.0695, 0.3598, 0.3748], ["C", "1a", 0.0987, 0.3765, 0.8197], ["C", "1a", 0.1281, 0.4485, 0.1944], ["C", "1a", 0.2275, 0.9685, 0.0367], ["C", "1a", 0.2647, 0.2994, 0.3721], ["C", "1a", 0.3241, 0.389, 0.1896], ["C", "1a", 0.3314, 0.4626, 0.8061], ["C", "1a", 0.3468, 0.9041, 0.9468], ["C", "1a", 0.3623, 0.7699, 0.9425], ["C", "1a", 0.3911, 0.3141, 0.2786], ["C", "1a", 0.4438, 0.4171, 0.7035], ["C", "1a", 0.445, 0.9993, 0.8586], ["C", "1a", 0.4676, 0.3984, 0.0906], ["C", "1a", 0.4759, 0.7002, 0.8534], ["C", "1a", 0.4943, 0.4626, 0.9047], ["C", "1a", 0.5607, 0.6736, 0.458], ["C", "1a", 0.572, 0.9416, 0.7741], ["C", "1a", 0.5898, 0.8058, 0.7729], ["C", "1a", 0.6194, 0.8137, 0.5159], ["C", "1a", 0.6413, 0.6065, 0.9011], ["C", "1a", 0.6657, 0.8527, 0.3041], ["C", "1a", 0.695, 0.0412, 0.6929], ["C", "1a", 0.7157, 0.7667, 0.2058], ["C", "1a", 0.7309, 0.787, 0.4099], ["C", "1a", 0.7798, 0.0047, 0.2955], ["C", "1a", 0.7964, 0.824, 0.6069], ["C", "1a", 0.8828, 0.9747, 0.6428], ["C", "1a", 0.9269, 0.1191, 0.0169], ["C", "1a", 0.9779, 0.7783, 0.4377], ["C", "1a", 0.984, 0.7518, 0.5613], ["H", "1a", 0.0035, 0.3863, 0.7548], ["H", "1a", 0.0087, 0.9762, 0.6971], ["H", "1a", 0.0208, 0.1931, 0.0548], ["H", "1a", 0.028, 0.7009, 0.3969], ["H", "1a", 0.0289, 0.4095, 0.8843], ["H", "1a", 0.0766, 0.8666, 0.4199], ["H", "1a", 0.0813, 0.4979, 0.1334], ["H", "1a", 0.1137, 0.2781, 0.8289], ["H", "1a", 0.1329, 0.792, 0.5943], ["H", "1a", 0.2083, 0.9038, 0.0991], ["H", "1a", 0.297, 0.7128, 0.9997], ["H", "1a", 0.3103, 0.2491, 0.4329], ["H", "1a", 0.3231, 0.056, 0.0623], ["H", "1a", 0.3566, 0.4375, 0.6383], ["H", "1a", 0.4102, 0.6513, 0.421], ["H", "1a", 0.448, 0.3167, 0.7064], ["H", "1a", 0.4986, 0.8521, 0.304], ["H", "1a", 0.5052, 0.8785, 0.5162], ["H", "1a", 0.5245, 0.2731, 0.275], ["H", "1a", 0.5877, 0.0623, 0.6348], ["H", "1a", 0.5875, 0.3863, 0.8986], ["H", "1a", 0.5983, 0.4681, 0.7002], ["H", "1a", 0.618, 0.5928, 0.4912], ["H", "1a", 0.6328, 0.6716, 0.2112], ["H", "1a", 0.6682, 0.8094, 0.1385], ["H", "1a", 0.6979, 0.6386, 0.9751], ["H", "1a", 0.7206, 0.0464, 0.2303], ["H", "1a", 0.7483, 0.0567, 0.3606], ["H", "1a", 0.7603, 0.1298, 0.7302], ["H", "1a", 0.7716, 0.6054, 0.8532], ["H", "1a", 0.7803, 0.131, 0.991], ["H", "1a", 0.8689, 0.4788, 0.2927], ["H", "1a", 0.8784, 0.7637, 0.2044], ["H", "1a", 0.9011, 0.9285, 0.9617], ["H", "1a", 0.9416, 0.0296, 0.5789], ["H", "1a", 0.9435, 0.0083, 0.29], ["H", "1a", 0.9548, 0.6505, 0.5763], ["O", "1a", 0.2998, 0.607, 0.7953], ["O", "1a", 0.3657, 0.4506, 0.0045], ["O", "1a", 0.4239, 0.1228, 0.8594], ["O", "1a", 0.6516, 0.3651, 0.0894], ["O", "1a", 0.7091, 0.7428, 0.7009], ["Br", "1a", 0.8885, 0.3366, 0.5009]]}}, "values": {"formation_energy_eV_per_atom": -0.162, "energy_above_hull_meV_per_atom": 179, "cohesive_energy_eV_per_atom": 4.81, "band_gap_eV": 2.93, "gap_is_direct": false, "least_direct_gap_eV": 2.97, "density_g_per_cm3": 1.44, "volume_Å3_per_atom": 8.94, "magnetic_order": "none", "covalent_groups_of_non_metals_per_formula_unit": {"C32H37BrO5": 1}, "dimensions_of_bonding": 0, "is_polar": true, "nearest_neighbours_Å": {"C–H": 1.08, "C–O": 1.21, "C–C": 1.33, "C–Br": 1.9}, "neighbours": {"C1": "1 H at 1.09 Å and 2 C at 1.33 and 1.50 Å (C–C–C 125°)", "C2, C5, C7, C11 and C12": "1 H at 1.08 to 1.09 Å and 2 C at 1.34 to 1.50 Å (C–C–C 119 to 124°)", "C3": "2 C at 1.39 Å (122° apart) and 1 Br at 1.90 Å", "C4, C13, C25 and C27": "3 H at 1.09 to 1.10 Å and 1 C at 1.51 to 1.53 Å", "C6, C18, C22, C24, C29, C31 and C32": "2 H at 1.08 to 1.10 Å (106 to 114° apart) and 2 C at 1.50 to 1.55 Å (C–C–C 60 to 112°)", "C8, C10 and C19": "3 C at 1.34 to 1.50 Å", "C9, C16 and C28": "1 O at 1.45 to 1.46 Å and 3 C at 1.50 to 1.55 Å", "C14 and C20": "1 O at 1.24 to 1.33 Å and 2 C at 1.36 to 1.51 Å", "C15": "2 O at 1.21 and 1.34 Å (124° apart) and 1 C at 1.48 Å", "C17": "1 H at 1.09 Å, 1 O at 1.45 Å and 2 C at 1.52 and 1.53 Å", "C21 and C23": "1 H at 1.08 to 1.10 Å and 3 C at 1.51 to 1.53 Å", "C26": "4 C (1 at 1.50, 2 at 1.51 and 1 at 1.52 Å)", "C30": "2 H at 1.08 Å (116° apart) and 1 C at 1.33 Å", "H1, H2, H3, H4, H5, H6, H7, H8, H9, H10, H11, H12, H13, H14, H15, H16, H17, H18, H19, H20, H21, H22, H23, H24, H25, H26, H27, H28, H29, H30, H31, H32, H33, H34, H35, H36 and H37": "1 C at 1.08 to 1.10 Å", "O1, O2 and O5": "2 C at 1.33 to 1.46 Å (111 to 118° apart)", "O3 and O4": "1 C at 1.21 to 1.24 Å", "Br": "1 C at 1.90 Å"}, "lowest_mixture_of_other_formulas": [{"formula": "CH4", "space_group": "I-43m", "share_of_atoms": 0.433, "formation_energy_eV_per_atom": -0.258, "structure_is_from": "the Materials Project"}, {"formula": "C", "share_of_atoms": 0.34}, {"formula": "(H3O)Br·3H2O", "space_group": "P2_1", "share_of_atoms": 0.187, "formation_energy_eV_per_atom": -0.999, "structure_is_from": "the Materials Project"}, {"formula": "H2O", "space_group": "R-3", "share_of_atoms": 0.04, "formation_energy_eV_per_atom": -1.067, "structure_is_from": "the Materials Project"}], "energy_above_that_mixture_meV_per_atom": 179}, "measured": ["Measured at 104 K: a = 5.990 Å, b = 9.710 Å, c = 12.246 Å, α = 90.31°, β = 91.54° and γ = 99.15° (Ma et al., Organic letters, 2013; COD 1556221). The relaxed volume is 4.6% smaller. In the measured cell, the relaxed fractional coordinates put every atom but H within 0.10 Å of its measured place, and every H within 0.22 Å. A measured place of H is often rough, above all where it was found with X-rays, which hardly see H and put it too near the atom that it is bonded to."], "notes_on_the_results": {"notes": ["DFT reaches this structure both by itself and after a learned potential has taken the relaxation's first steps. No distortion of lower symmetry was looked for, except any that an order of spins or orbitals brings, so the crystal may be unstable against one.", "The strongest bonds, judged by their lengths, form separate C₃₂H₃₇O₅Br groups, and the shortest contact between those is H–H at 2.15 Å. Between atoms other than H it is C–O at 3.02 Å.", "No moments survive from a start with parallel spins.", "The band gap is indirect, from the zone-boundary point k = (0, 0.5, −0.5) to the zone-boundary point k = (0.5, 0, −0.5). The least direct gap lies at the zone-boundary point k = (0.5, 0, −0.5). Here k is in the reciprocal axes of the conventional cell."]}, "run_times": {"relaxation_and_ground_state": ["The learned potential PET-MAD, first guess at the structure, which DFT may not use (75 atoms): 86 s on 4 vCPUs (Intel Xeon).", "r²SCAN+rVV10 single point, 2 runs (75 atoms, spin-polarised): 19 s (16 k-points) and 29 s (12 k-points) on 16 vCPUs (AMD EPYC).", "r²SCAN+rVV10 relaxation, 4 runs (75 atoms): from 26 s (16 k-points, 2 steps) to 66 s (12 k-points, 13 steps) on 16 vCPUs (Intel Xeon), summing to 3.5 min.", "r²SCAN+rVV10 single point with band energies, 3 runs (75 atoms, 16 k-points): from 28 s (bands at 46 k-points) to 62 s (bands at 90 k-points) on 16 vCPUs, summing to 2.0 min.", "Together these used 1.8 vCPU-hours."]}}